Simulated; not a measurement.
{"formula": "Ba2P6O17", "space_group": "P2_1/c", "property": "refractive index and optical absorption", "method": {"name": "r²SCAN by independent particles, moved to HSE06's gap, without excitons, local fields, phonons or spin–orbit coupling", "program": "dft", "known_error": "In our tests on 54 crystals with direct gaps over 1.2 eV, it missed the refractive index measured below the gap by 3% on average, while Abbe numbers were about a quarter too high, and absorption near the edge was often only half the measured."}, "notes": ["The onsets share the error of HSE06's gap. In our tests on 19 crystals other than halides to which it gave over 6 eV, HSE06 missed the measured gap, mostly an edge of absorption, by 0.65 eV on average, and was usually too narrow.", "The remaining notes are on the crystal's structure and ground state.", "The gap in r²SCAN is typically 20 to 30% too narrow, by our tests."], "structure": {"cell": {"a": 6.47, "b": 18.631, "c": 8.001, "beta": 109.55}, "sites": [["Ba", "4e", 0.4178, 0.0773, 0.6536], ["P", "4e", 0.0159, 0.0314, 0.188], ["P", "4e", 0.158, 0.6819, 0.0269], ["P", "4e", 0.1859, 0.671, 0.4082], ["O", "2a", 0, 0, 0], ["O", "4e", 0.0139, 0.1177, 0.1495], ["O", "4e", 0.0396, 0.1364, 0.5252], ["O", "4e", 0.0712, 0.7373, 0.4605], ["O", "4e", 0.1851, 0.5126, 0.2729], ["O", "4e", 0.2408, 0.6943, 0.2401], ["O", "4e", 0.239, 0.0158, 0.3157], ["O", "4e", 0.3529, 0.6656, 0.9774], ["O", "4e", 0.3805, 0.6448, 0.5492]], "relaxed_in": "r²SCAN", "starting_structure": "a calculated one from the Alexandria database"}, "values": {"refractive_index_at_long_wavelengths": 1.48, "electronic_permittivity": 2.2, "refractive_index_at_589_nm": 1.49, "refractive_index_at_589_nm_by_polarisation": {"along b": 1.48, "at 4° from c": 1.48, "nearly perpendicular to the bc plane": 1.51}, "birefringence_at_long_wavelengths": 0.036, "birefringence_at_589_nm": 0.037, "abbe_number": 76, "onset_of_direct_absorption_at_1_per_μm_eV": 7.87, "onset_above_band_gap_eV": 0.8, "onset_of_direct_absorption_at_10_per_μm_eV": 8.8, "direct_absorption_at_589_nm_per_μm": 0, "efficiency_of_an_ideal_solar_cell_0.5_μm_thick_by_direct_absorption_percent": 0.0}, "ground_state": {"method": "r²SCAN", "program": "dft", "energy_above_hull_meV_per_atom": 28, "magnetic_order": "none"}, "notes_on_the_results": {"notes": ["Every transition is moved up by 1.06 eV, which makes the least direct gap 7.12 eV, as in HSE06. The band gap in HSE06 is 7.07 eV, and without phonons nothing is absorbed between the two.", "The transition across r²SCAN's least direct gap, at Γ, is weak: its Kane energy 2|p|²/m is 0.05 eV, as a mean over polarisations. That is summed over the 2 transitions within about 0.03 eV of the lowest. The first transition at that point whose mean Kane energy is 1 eV or more lies 1.51 eV higher.", "Direct absorption that is under 1 per μm, but can still matter in a thick piece, begins at the least direct gap of 7.12 eV.", "Some polarisation reaches 1 per μm at 7.81 eV, and at 8.08 eV all of them do, a spread of 0.27 eV. The first polarisation lies along b and the last at 38° from c, 90° apart.", "Up to 14 eV, the mean ε₂, smoothed by 0.1 eV, has a peak of 2.6 at 10.9 eV.", "The remaining notes are on the crystal's structure and ground state.", "The crystal lies 28 meV per atom above another structure of this formula, one from the Materials Project in space group P2_1."]}, "run_times": {"this_property": ["HSE06 single point with band energies (50 atoms, 9 k-points, bands at 8 k-points): 50 s on 32 vCPUs (Intel Xeon).", "r²SCAN single point with independent-particle optics (50 atoms, 20 k-points, 364 bands, k·p interpolation between the k-points): 76 s on 16 vCPUs (Intel Xeon).", "r²SCAN single point with independent-particle optics (50 atoms, 20 k-points, 1 k-point for the optics, 138 empty bands): 32 s on 16 vCPUs (AMD EPYC).", "Together these used 55 vCPU-minutes."]}}